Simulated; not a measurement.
{"formula": "Nd2MgTiO6", "space_group": "P2_1/c", "property": "relaxed structure and formation energy", "method": {"name": "r²SCAN", "program": "our DFT code", "known_error": "On compounds of trivalent lanthanides with 4f in the core in our tests, it missed measured volumes by 1.5% and five formation enthalpies by 0.1 eV per atom on average. Its competing phases and elements may have used any of our builds. Put on one zero, their energies agreed within 0.13 meV per atom in nine of ten, but about one magnetic run in fifty ended in another state."}, "notes": ["A learned potential took the relaxation's first steps, and DFT finished it. No distortion of lower symmetry was looked for, except any that an order of spins or orbitals brings, so the crystal may be unstable against one.", "The hull is built from a list of measured and predicted phases of these elements, in the same method. Most of those were relaxed by a learned potential and then loosely by DFT, which in a few left the potential's cell as it was.", "A label such as O1 counts that element's sites, in the structure's order.", "Our list of phases has no other structure of this formula, so none was compared.", "Nd is calculated as trivalent, with its 4f electrons held in the core, so their moment and levels are left out. Its PAW file is pslibrary's, regenerated with an added f projector that was set by agreement with VASP.", "Holding 4f in the core leaves false steps in formation energy from one lanthanide to the next. In our tests against measurement, and relative to La₂O₃, the sesquioxides in plain r²SCAN are bound too weakly by 0.4 eV for each Pr, 0.25 for Nd and 0.1 for Sm, and too strongly by up to 0.1 for Tb to Er and 0.2 for Tm. Gd's and Lu's, with 4f in the valence, are 0.15 and 0.2 too weak on that scale. The steps are smaller in alloys. The energy above the hull mostly cancels these steps. A frozen 4f shell overstates the lanthanides' contraction. In our r²SCAN tests against measured cells, insulators' volumes were typically 2% too large with Pr or Nd and 1 to 2% too small with Dy to Tm, against 0.5% too large with Y, La or Lu.", "The gap in r²SCAN is usually too narrow, but the 4f levels that are left out, above all Pr's and Tb's, can really lie inside a wide gap, and make the real one narrower still."], "values": {"formation_energy_eV_per_atom": -3.522, "energy_above_hull_meV_per_atom": 0, "band_gap_eV": 3.85, "gap_is_direct": false, "least_direct_gap_eV": 3.89, "density_g_per_cm3": 6.36, "volume_Å3_per_atom": 11.93, "magnetic_order_without_4f_moments": "none", "dimensions_of_bonding": 3, "is_polar": false, "nearest_neighbours_Å": {"Ti–O": 1.96, "Mg–O": 2.06, "Nd–O": 2.35}, "neighbours": {"Nd": "8 O at 2.35 to 2.75 Å [1 more O at 3.18 Å]", "Mg": "6 O (2 at 2.06, 2 at 2.07 and 2 at 2.08 Å) [MgO₆ octahedron]", "Ti": "6 O (4 at 1.96 and 2 at 1.98 Å) [TiO₆ octahedron]", "O1": "1 Ti at 1.96 Å, 1 Mg at 2.08 Å and 3 Nd (1 at 2.39, 1 at 2.60 and 1 at 2.73 Å)", "O2": "1 Ti at 1.98 Å, 1 Mg at 2.07 Å and 3 Nd (1 at 2.39, 1 at 2.59 and 1 at 2.75 Å)", "O3": "1 Ti at 1.96 Å, 1 Mg at 2.06 Å and 2 Nd at 2.35 and 2.44 Å"}, "shortest_distances_of_other_pairs_Å": {"Nd–Mg": 3.18, "Nd–Ti": 3.19, "Nd–Nd": 3.83, "Mg–Ti": 3.89}, "lowest_mixture_of_other_formulas": [{"formula": "Nd2TiO5", "space_group": "Pnma", "share_of_atoms": 0.8, "formation_energy_eV_per_atom": -3.627, "structure_is_from": "the Materials Project"}, {"formula": "MgO", "space_group": "Fm-3m", "share_of_atoms": 0.2, "formation_energy_eV_per_atom": -2.973, "structure_is_from": "the Materials Project"}], "energy_above_that_mixture_meV_per_atom": -26}, "structure": {"cell": {"a": 5.462, "b": 5.613, "c": 9.507, "beta": 125.05}, "sites": [["Nd", "4e", 0.2374, 0.051, 0.7493], ["Mg", "2a", 0, 0, 0], ["Ti", "2d", 0.5, 0, 0.5], ["O", "4e", 0.1683, 0.1997, 0.4545], ["O", "4e", 0.2527, 0.7137, 0.4516], ["O", "4e", 0.345, 0.0254, 0.2567]], "relaxed_in": "r²SCAN", "before_relaxation": {"source": "a calculated one from the Open Quantum Materials Database", "space_group": "P2_1/c", "cell": {"a": 5.449, "b": 5.602, "c": 9.483, "beta": 125.05}, "sites": [["Nd", "4e", 0.2372, 0.0523, 0.7493], ["Mg", "2a", 0, 0, 0], ["Ti", "2d", 0.5, 0, 0.5], ["O", "4e", 0.1645, 0.1998, 0.4537], ["O", "4e", 0.2526, 0.711, 0.4514], ["O", "4e", 0.3447, 0.0257, 0.2551]]}}, "notes_on_the_results": {"notes": ["Through its 8 O, Nd shares faces with 1 Mg and 1 Ti, edges with 4 Nd, 2 Mg and 2 Ti, and corners with 6 Nd, 1 Mg and 1 Ti. Through its 6 O, Mg shares faces with 2 Nd, edges with 4 Nd, and corners with 2 Nd and 6 Ti. Through its 6 O, Ti shares faces with 2 Nd, edges with 4 Nd, and corners with 2 Nd and 6 Mg.", "The formation energy is relative to double hcp Nd, hcp Mg, ω-Ti (lower in r²SCAN than its usual form) and O₂ molecules.", "No moments survive from a start with parallel spins.", "The band gap is indirect, from Γ to the zone-boundary point k = (0.5, 0, 0). The least direct gap lies at Γ. Here k is in the reciprocal axes of the conventional cell."]}, "run_times": {"relaxation_and_ground_state": ["The learned potential PET-OMat, first guess at the structure, which DFT may not use (20 atoms): 9 s on 4 vCPUs (AMD EPYC).", "Our DFT code, r²SCAN single point, 2 runs (20 atoms): 13 s (36 k-points, spin-polarised) and 19 s (168 k-points) on 4 vCPUs (Intel Xeon 6975P-C).", "Our DFT code, r²SCAN relaxation (20 atoms, 36 k-points, 5 steps): 18 s on 4 vCPUs (Intel Xeon 6975P-C).", "Our DFT code, r²SCAN single point with band energies (20 atoms, 36 k-points, bands at 92 k-points): 8 s on 16 vCPUs (AMD EPYC).", "Our DFT code, r²SCAN single point with band energies (20 atoms, 36 k-points, bands at 10 k-points): 11 s on 4 vCPUs (Intel Xeon 6975P-C).", "Together these used 6.8 vCPU-minutes."]}}